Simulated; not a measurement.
{"formula": "KSr(BH4)3", "space_group": "Pna2_1", "property": "refractive index and optical absorption", "method": {"name": "r²SCAN by independent particles, moved to HSE06's gap, without excitons, local fields, phonons or spin–orbit coupling", "program": "dft", "known_error": "In our tests on 54 crystals with direct gaps over 1.2 eV, it missed the refractive index measured below the gap by 3% on average, while Abbe numbers were about a quarter too high, and absorption near the edge was often only half the measured."}, "notes": ["The onsets share the error of HSE06's gap. In our tests on 19 crystals other than halides to which it gave over 6 eV, HSE06 missed the measured gap, mostly an edge of absorption, by 0.65 eV on average, and was usually too narrow.", "Coordinates of k are in the reciprocal axes of the conventional cell.", "The remaining notes are on the crystal's structure and ground state.", "The gap in r²SCAN is typically 20 to 30% too narrow, by our tests."], "caution": "The crystal's structure or ground state is in some doubt; see the notes after the results.", "values": {"refractive_index_at_long_wavelengths": 1.57, "electronic_permittivity": 2.47, "refractive_index_at_589_nm": 1.59, "birefringence_at_long_wavelengths": 0.004, "birefringence_at_589_nm": 0.005, "abbe_number": 47, "onset_of_direct_absorption_at_1_per_μm_eV": 7.49, "onset_above_band_gap_eV": 0.06, "onset_of_direct_absorption_at_10_per_μm_eV": 7.68, "direct_absorption_at_589_nm_per_μm": 0, "efficiency_of_an_ideal_solar_cell_0.5_μm_thick_by_direct_absorption_percent": 0.0}, "structure": {"cell": {"a": 8.133, "b": 8.059, "c": 11.247}, "sites": [["K", "4a", 0.025, 0.0084, -0.0176], ["Sr", "4a", 0.0312, 0.4959, 0.2523], ["B", "4a", 0.0594, 0.3961, 0.5138], ["B", "4a", 0.1522, 0.8282, 0.7066], ["B", "4a", 0.2536, 0.7823, 0.3169], ["H", "4a", 0.0004, 0.7059, 0.0811], ["H", "4a", 0.0509, 0.5163, -0.0248], ["H", "4a", 0.0111, 0.8015, 0.6759], ["H", "4a", 0.2077, 0.7433, 0.2178], ["H", "4a", 0.1811, 0.7066, 0.395], ["H", "4a", 0.1525, 0.9516, 0.7691], ["H", "4a", 0.1329, 0.3231, 0.435], ["H", "4a", 0.1565, 0.483, 0.5687], ["H", "4a", 0.1005, 0.2495, 0.8249], ["H", "4a", 0.2312, 0.9313, 0.3293], ["H", "4a", 0.2627, 0.3525, 0.1186], ["H", "4a", 0.2904, 0.2116, 0.262]], "relaxed_in": "r²SCAN", "starting_structure": "a calculated one from the Materials Project"}, "ground_state": {"method": "r²SCAN", "program": "dft", "energy_above_hull_meV_per_atom": 0, "magnetic_order": "none"}, "notes_on_the_results": {"notes": ["Every transition is moved up by 0.83 eV, which makes the least direct gap 7.43 eV, as in HSE06. That is also its band gap, to within 0.02 eV.", "The transition across r²SCAN's least direct gap, at a point near k = (0, 0.11, 0), is weak: its Kane energy 2|p|²/m is 0.10 eV, as a mean over polarisations (0.30 along a, 0.00 along b and 0.00 along c). The first transition at that point whose mean Kane energy is 1 eV or more lies 0.28 eV higher.", "The polarisations' onsets lie close together: their spread, from where one reaches 1 per μm to where all do, is 0.05 eV.", "Up to 14 eV, the mean ε₂, smoothed, has a peak of 4.4 at 9.6 eV.", "The remaining notes are on the crystal's structure and ground state.", "The crystal's relaxation moved far from the starting structure."]}, "run_times": {"this_property": ["HSE06 single point with band energies (68 atoms, 8 k-points, bands at 6 k-points): 50 s on 32 vCPUs (AMD EPYC).", "r²SCAN single point with independent-particle optics, 2 runs (68 atoms, 24 k-points): 39 s (1 k-point for the optics, 152 empty bands) and 4.2 min (214 empty bands) on 16 vCPUs (AMD EPYC).", "Together these used 1.7 vCPU-hours."]}}